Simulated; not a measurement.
{"formula": "FeNiAl12", "space_group": "Amm2", "property": "magnetic ordering temperature, exchange couplings and magnons", "method": {"name": "r²SCAN linear response, with a classical Monte Carlo", "program": "The DFT code and UppASD 6.0.2"}, "notes": ["The spins are turned slightly, with all the electrons free to relax, and the energy is mapped on E = −Σ J e·e over pairs of unit vectors, so a positive J favours parallel spins.", "The response is on a k-mesh of 500 points, with 152 empty bands and a smearing of 0.1 eV.", "The model leaves out anisotropy, which can hold a collinear order against a small gain.", "The Curie–Weiss temperature is much rougher than an ordering temperature, and can have the wrong sign where couplings compete.", "A coupling's neighbours are the number of such pairs that an atom of its first site has, on average.", "The remaining notes are on the crystal's structure and ground state.", "r²SCAN puts the magnetic metals Cr, Fe and Co too low in energy beside many of their compounds, so one that has been made can seem unstable, most of all where that element is among its competing phases."], "caution": "Some of these results are doubtful; see the notes after them.", "structure": {"cell": {"a": 8.7, "b": 7.417, "c": 6.415}, "sites": [["Fe", "2a", 0, 0, 0], ["Ni", "2b", 0.5, 0, 0.0714], ["Al", "4c", 0.1503, 0, 0.6865], ["Al", "4c", 0.3489, 0, 0.3945], ["Al", "4d", 0, 0.1804, 0.3321], ["Al", "4e", 0.5, 0.1824, 0.7429], ["Al", "8f", 0.2479, 0.1791, 0.0375]], "relaxed_in": "r²SCAN", "starting_structure": "a guess, made by putting other elements into another crystal's structure, and relaxing or resizing it with learned potentials"}, "values": {"curie_temperature_K": null, "mean_field_temperature_K": null, "curie_weiss_temperature_K": 0.16, "model_keeps_the_order": false, "magnon_bandwidth_meV": null, "mean_spins_with_what_they_induce_μB": {"Fe": 0.15}, "chief_couplings": [{"pair": "Fe–Fe", "distance_Å": 4.9, "neighbours": 4, "J_meV": 0.01}, {"pair": "Fe–Fe", "distance_Å": 6.41, "neighbours": 2, "J_meV": -0.05}, {"pair": "Fe–Fe", "distance_Å": 7.42, "neighbours": 2, "J_meV": 0.06}]}, "ground_state": {"method": "r²SCAN", "program": "dft", "energy_above_hull_meV_per_atom": 52, "magnetic_order": "ferromagnetic", "kind_of_order_is_decided_in_this_method": false}, "notes_on_the_results": {"notes": ["No d or f shell in it has a moment of over 0.25 μB, so the model takes the atoms with the largest moments for its spins. Such moments needn't act as rigid spins, so its temperatures may be far off.", "In this calculation it is a metal.", "All of one atom's couplings add up to: Fe +0.04 meV. The model fades them out between 7 and 14 Å, and each sum is of the faded ones, though the chief couplings are given whole. Couplings that aren't listed change these sums markedly.", "Cooled in UppASD, the model ends in a spiral with a period of about 10 Å, 0.13 meV per spin below this order. That gain is 86.8% of the cooled state's energy. In that state the Fe–Fe pairs at 6.41 Å that are parallel in this order have a mean cosine of −1.00, and the Fe–Fe pairs at 9.81 Å that are parallel in this order have a mean cosine of −1.00.", "In a classical Monte Carlo (UppASD) the cooled state orders at 0.85 K, against 1.2 K in mean field. Since that state isn't the collinear order that was calculated, neither of its temperatures is given as a value. Couplings from small turns may not hold so far from the calculated order, so they suggest only that turning some spins would lower it. Moments this small change their size as they turn, which the model leaves out, so the temperatures may be wrong by a factor of two or more.", "The remaining notes are on the crystal's structure and ground state.", "The magnetic order is undecided, since the lowest states are too close to rank with confidence. DFT often gives a metal weak moments that the real one lacks, so this one's may not be real."]}, "run_times": {"this_property": ["r²SCAN single point (14 atoms, 96 k-points, spin-polarised, light settings): 19 s on 4 vCPUs (AMD EPYC).", "r²SCAN single point with exchange couplings (14 atoms, 500 k-points, spin-polarised): 7.1 min on 16 vCPUs (AMD EPYC).", "UppASD, classical Heisenberg Monte Carlo temperature scan with the model's ground state (1 spin and 28 couplings per cell, supercells of some thousands of spins): 44 s on 16 vCPUs (AMD EPYC).", "Together these used 2.1 vCPU-hours."]}}